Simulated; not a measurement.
{"fragment": "C", "formula": "C", "face": "C54-TiSi₂(111)", "about": "Part of a network of reactions for the thermal atomic layer deposition of TiSi2 on itself. The slab was cut from the crystal at rev-vdW-DF2's lattice (a = 4.805, b = 8.267, c = 8.541 Å), and is 6.9 Å thick, with its lowest 42% of atoms held and Si outermost. In rev-vdW-DF2 it had the lowest surface energy of 26 endings of 9 low-index faces that aren't polar, each in its smallest cell, at chemical potentials midway between those of the film's equilibria with its two neighbouring solids. In rev-vdW-DF2's tests of this slab with Cl, CO and an adatom, a finer k-mesh than the energies' moved an energy of adsorption by up to 0.01 eV (1.1%), a wider cell (where the site was the same) by 0.006 eV (0.5%), and more held layers by 0.04 eV (3.5%), where the percentages are of those energies' mean size. The film is taken to be this form of the crystal, though it may grow in another, or be amorphous.", "method": "Plane-wave PAW DFT. rev-vdW-DF2 made the structures and vibrations, from starts that learned potentials proposed, and r²SCAN+rVV10, optB88-vdW and RPBE are single points on those structures. optB88-vdW is close kin to rev-vdW-DF2, so their agreement shows little, and RPBE has no dispersion, so it binds large fragments too weakly. A star marks what is adsorbed. Each fragment is alone in its cell on a clean face, where a film that grows is crowded and rough. Energies are electronic, with no zero-point energy unless they say so. The slab is Ti24Si48, with its lowest 30 atoms held, in a cell of 1.36 nm² by 20 Å, with a dipole correction. Its k-mesh is 2×2 shifted for structures and 3×3 for energies, which are extrapolated from a Gaussian smearing of 0.2 eV. Each energy had a search for lower electronic states. rev-vdW-DF2's also tested for a magnet, and the other methods have spin only where it found one. Free molecules and solids were relaxed in rev-vdW-DF2 too, in cells and meshes of their own, and each method has one cutoff for them and the slab. Atoms count as bonded within 1.22 times the sum of their covalent radii plus 0.1 Å, and hollows of different stacking aren't told apart. Wavenumbers are with the slab held still, so by the reduced mass the stretch of a bond to one of its atoms is too low, by up to about half where that atom is much the lighter.", "search": "The learned potential PET-MAD relaxed 32 starts, which were made by docking it at random sites. Another learned potential relaxed 48 more starts. DFT relaxed 3 of the proposed structures.", "known_errors": ["Against 9 binding energies of H, O and small molecules on Ru, Rh and Ir, derived from measurements, the mean absolute error was 0.33 eV (29% of the mean size) in rev-vdW-DF2, 0.49 (43%) in r²SCAN+rVV10, 0.33 (29%) in optB88-vdW and 0.29 (25%) in RPBE. In rev-vdW-DF2, all of them were too strong. RPBE's error is mostly that of NH₃ and two alkanes, which it binds too weakly or not at all. In rev-vdW-DF2, 7 differences between them of over 0.2 eV (0.61 on average) were 25% off, and 100% had the right sign. So rev-vdW-DF2 missed our pass mark (0.2 eV and 25%, with differences under 50% off and 85% right in sign). Trends between faces are barely tested. No measured case had a halogen, a precursor or a large ligand, or was on Mo or a compound.", "A random 75 early fragments were searched again, about three times as hard and from another seed. In rev-vdW-DF2 that found a state over 0.1 eV lower (3% of a mean formation energy) in 6 of them, by at most 0.8 eV. The larger ones among them had had about 50 to 65 starts on PET-MAD, where later ones have 112."], "formation_energy_eV": {"reaction": "CH4(g) → C* + 2 H2(g)", "rev-vdW-DF2": 1.51, "r²SCAN+rVV10": 1.76, "optB88-vdW": 1.49, "RPBE": 1.9, "range": "0.41 eV, 25% of their mean size (0.27 eV without RPBE)", "signs": "agree"}, "in_rev-vdW-DF2": {"bonded": "C to 3 Si and 2 Ti", "bonds_to_the_slab_Å": {"C1–Si(s)": [1.88, 1.89, 1.89], "C1–Ti(s)": [2.24, 2.27]}, "bader_charge_e": -2.5, "work_function_eV": {"clean": 4.68, "with_it": 4.7}, "d_band_centre_of_the_bonded_atoms_when_clean_eV": 1.08, "largest_move_of_a_slab_atom_Å": 1.31, "wavenumbers_cm-1": "379 553 726", "poses_and_their_eV_above_it_on_the_structures_mesh": [["C to 3 Si and 2 Ti", 0.0], ["C to 2 Si and 2 Ti", 0.09], ["C to 2 Si and 2 Ti", 0.33]], "structure_Å": "C1 0.00 0.00 0.07; Ti(s) 0.94 0.66 -1.89; Ti(s) -1.97 -0.09 -0.98; Si(s) -0.14 -1.74 -0.65; Si(s) -0.50 1.81 0.20; Si(s) 1.78 -0.57 0.38"}, "notes_on_the_results": {"doubts": ["It moves an atom of the slab by 1.31 Å, so it doesn't simply lie on the face as that was cut."]}, "run_times": ["a search for a fragment's poses with the learned potential PET-MAD (73 atoms): 67 s on 16 vCPUs (AMD EPYC).", "relaxations with a learned potential, and not DFT (73 atoms): 2 s on one shared H100.", "rev-vdW-DF2 relaxation of a slab, 4 runs (72 to 73 atoms): 25 to 85 s each on 16 vCPUs (AMD EPYC).", "rev-vdW-DF2 single point on a slab, with a search for lower electronic states, 4 runs (72 to 73 atoms): 29 to 251 s each on 16 vCPUs (AMD EPYC).", "r²SCAN+rVV10 single point on a slab, with a search for lower electronic states, 2 runs (72 to 73 atoms): 90 to 113 s each on 16 vCPUs (AMD EPYC).", "optB88-vdW single point on a slab, with a search for lower electronic states, 2 runs (72 to 73 atoms): 30 to 50 s each on 16 vCPUs (AMD EPYC).", "RPBE single point on a slab, with a search for lower electronic states, 2 runs (72 to 73 atoms): 27 to 30 s each on 16 vCPUs (AMD EPYC).", "rev-vdW-DF2 force constants of an adsorbate by finite differences in the DFT code (73 atoms): 82 s on 16 vCPUs (AMD EPYC)."]}